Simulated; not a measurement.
{"material": "amorphous C₈₀H₁₅B₅ at 1.950 g/cm³", "nominal_atomic_percent": {"B": 5.0, "C": 80.0, "H": 15.0}, "how_its_cells_were_made": "Learned potentials (NEPs) cooled 6 melts of about 110 atoms (starting temperature 4000 K) at 35 to 140 K/ps, at the stated density. Of several coolings of each, the amorphous one of lowest energy was annealed by the learned potential PET-MAD. The amorphous ones were 6 from NEP89. VASP, in r²SCAN+rVV10 without spin, then relaxed each glass's atoms at 0 K. Springs hindered gas molecules from forming while it was hot. The density is an input. So fast a quench leaves far more dangling bonds than a real film has, and the composition may really crystallise or unmix.", "cell": "Number 3 of 6. One cell's values scatter about the glass's.", "atoms_in_the_cell": {"B": 5, "C": 89, "H": 17}, "structure": {"method": "A learned potential's quench, last relaxed in r²SCAN+rVV10 by our DFT code.", "cubic_cell_side_angstrom": 9.902, "positions_angstrom": {"B": [[4.96, 7.1, 5.81], [2.08, 5.55, 3.37], [7.09, 3.69, 9.61], [7.85, 8.43, 3.95], [6.28, 4.88, 4.48]], "C": [[0.34, 4.83, 7.21], [5.07, 4.63, 8.01], [8.48, 3.63, 5.53], [4.66, 9.4, 7.13], [2.08, 7.43, 5.06], [4.88, 8.14, 1.2], [2.11, 1.72, 5.31], [8.7, 6.93, 7.31], [0.16, 9.53, 0.08], [2.36, 0.34, 7.51], [9.08, 3.89, 1.36], [7.59, 5.81, 1.36], [8.16, 4.91, 6.05], [1.72, 8.29, 3.84], [8.23, 0.7, 5.32], [4.48, 6.39, 9.39], [8.16, 3.34, 4.19], [0.38, 4.6, 1.91], [4.43, 1.43, 4.39], [2.6, 7.91, 0.3], [2.55, 8.36, 2.77], [8.48, 2.99, 9.16], [9.74, 7.44, 8.14], [6.94, 5.47, 5.67], [1.36, 2.53, 7.6], [0.35, 8.71, 3.89], [9.31, 6.49, 3.17], [3.52, 2.16, 5.04], [3.8, 0.42, 7.77], [1.89, 1.58, 6.79], [0.58, 0.59, 2.21], [3.99, 5.44, 8.35], [6.45, 6.67, 6.21], [4.16, 6.16, 4.8], [7.13, 4.03, 3.6], [8.82, 2.33, 3.45], [9.55, 1.41, 1.4], [9.33, 0.88, 0.1], [2.75, 3.83, 1.45], [8.1, 6.53, 2.45], [7.68, 4.35, 1.14], [8.99, 1.05, 4.1], [3.19, 2.33, 9.37], [4.16, 8.3, 6.34], [7.04, 8.84, 6.47], [6.04, 9.64, 7.24], [6.04, 2.44, 0.12], [4.99, 3.11, 0.94], [3.07, 4.5, 2.68], [1.56, 7.68, 9.32], [0.33, 3.42, 7.07], [1.91, 9.14, 6.69], [1.86, 2.65, 8.96], [9.84, 0.15, 3.52], [6.12, 7.63, 1.56], [5.38, 3.92, 2.02], [2.81, 6.28, 4.52], [2.11, 8.69, 1.43], [8.48, 1.43, 6.54], [7.42, 7.47, 6.86], [8.64, 1.62, 8.96], [3.62, 3.05, 0.63], [9.04, 5.56, 6.92], [4.48, 4.57, 2.92], [6.51, 0.75, 8.07], [0.33, 8.42, 9.19], [7.07, 7.64, 2.8], [5.8, 6.01, 9.63], [1.0, 9.47, 1.25], [2.75, 8.29, 6.08], [1.44, 3.95, 1.14], [6.27, 4.89, 8.79], [5.6, 1.53, 8.93], [1.46, 5.55, 7.77], [1.0, 3.35, 9.86], [9.1, 2.53, 2.1], [9.53, 3.5, 9.9], [7.59, 9.35, 5.26], [4.93, 5.26, 4.03], [3.98, 7.46, 0.29], [6.52, 6.52, 0.8], [4.2, 1.44, 8.67], [9.26, 7.76, 3.91], [2.77, 5.08, 7.73], [9.19, 2.76, 6.39], [6.76, 4.01, 2.26], [0.56, 5.59, 2.87], [1.06, 6.75, 8.32], [7.91, 1.12, 7.83]], "H": [[5.43, 1.81, 4.22], [4.2, 0.43, 4.04], [1.83, 0.35, 8.47], [3.8, 3.15, 5.4], [1.93, 0.78, 4.79], [6.7, 1.86, 0.8], [3.49, 7.86, 2.88], [2.64, 3.86, 3.52], [0.84, 9.11, 6.48], [1.12, 7.1, 5.48], [6.41, 7.12, 3.54], [1.45, 1.23, 2.49], [2.9, 4.24, 7.07], [1.41, 2.47, 4.91], [5.01, 3.87, 7.24], [4.52, 9.05, 1.67], [7.09, 5.23, 8.15]]}}, "density": {"method": "It's an input.", "g_per_cm3": 1.95}, "pressure": {"method": "The static pressure at that density, in r²SCAN+rVV10 by our DFT code.", "known_error": "It was within 1.5 GPa of VASP's in 19 films. It depends on the quench, and isn't a prediction of a deposited film's stress.", "gpa": 2.5}, "thermal_conductivity": {"method": "Calculated by the harmonic theory of Allen and Feldman, in r²SCAN+rVV10 without spin, by our plane-wave PAW DFT code. That relaxed the cell's atoms again at its volume, to 0.003 eV/Å, and found its force constants by perturbation theory, at 500 eV and the k-point (¼, ¼, ¼). They were interpolated to 4×4×4 wavevectors. The long-ranged forces of the Born charges are left out in this cell, where the filled and empty levels at that k-point, which may be a defect's, lie within 0.5 eV, and the levels there are smeared by 0.05 eV. A mode's diffusivity sums its couplings to the others by the heat flux, and we gave that sum's delta function a Gaussian's standard deviation of 2.7 meV, which is four spacings of the lower half of the modes. The modes have Bose–Einstein statistics, and the structure is frozen at every temperature. Anharmonicity, the long free paths of sound waves, any electrons' heat and a film's interfaces are left out.", "known_error": "It failed its check, and can read far too low. For 17 films of silicon nitride, silicon and carbon at room temperature, it gave a median 0.7 of the measured value, and 0.4 to 1.0 for eight in ten. It told them apart no better than one constant does. Hydrogenated silicon came out at a third of the measured value, and a bulk diamond-like carbon at under a tenth. Three carbon films read 0.8 to 1.5 at room temperature, and 0.4 to 0.9 at 100 K.", "cautions": ["Some of these results are doubtful; see the notes after them."], "at_300_k_w_per_m_k": 1.7, "along_x_y_and_z_at_300_k_w_per_m_k": [1.97, 1.56, 1.57], "by_temperature_w_per_m_k": {"100 K": 0.454, "150 K": 0.797, "200 K": 1.13, "250 K": 1.44, "300 K": 1.7, "400 K": 2.1, "500 K": 2.37, "600 K": 2.56}, "notes_on_the_results": {"cautions": ["In this cell, halving or doubling the Gaussian changes the value at 100 K by 10%."]}}, "run_times": ["r²SCAN+rVV10 relaxation, perturbation theory and Allen–Feldman sums in our DFT code (111 atoms): 427 s on 16 vCPUs (AMD EPYC)."]}